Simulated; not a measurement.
{"formula": "C28H28MnN6O12", "space_group": "P-1", "property": "magnetic ground state among collinear orders", "method": {"name": "r²SCAN+rVV10", "program": "dft", "known_error": "On insulators without a U in our tests, it told rightly whether a magnet has a net moment or is an antiferromagnet in 124 of 135, missed measured ordered moments by 0.4 μB on average, and gave an order to 9 of 22 that really have none. Its competing phases and elements may have used any of our builds. Put on one zero, their energies agreed within 0.13 meV per atom in nine of ten, but about one magnetic run in fifty ended in another state."}, "notes": ["The moments are spins alone, and a site's is that within a sphere whose radius is about 0.4 of its atom's shortest bond.", "Without a U, the gap in r²SCAN+rVV10 of a compound with moments on an open d shell can be several times too narrow."], "caution": "Some of these results are doubtful; see the notes after them.", "values": {"magnetic_order": "ferromagnetic", "kind_of_order_is_decided_in_this_method": false, "net_moment_μB_per_formula_unit": 5.0, "magnetisation_T": 0.084, "site_moments_μB": {"Mn": 4.2}}, "structure": {"cell": {"a": 8.406, "b": 8.74, "c": 10.594, "alpha": 95.56, "beta": 100.39, "gamma": 113.05}, "sites": [["N", "2i", 0.0337, 0.2545, 0.5895], ["N", "2i", 0.1385, 0.7367, 0.5879], ["N", "2i", 0.2273, 0.9715, 0.1214], ["H", "2i", 0.0234, 0.4048, 0.8398], ["H", "2i", 0.0443, 0.1512, 0.4021], ["H", "2i", 0.143, 0.2457, 0.6499], ["H", "2i", 0.1921, 0.7479, 0.6879], ["H", "2i", 0.1822, 0.4542, 0.1503], ["H", "2i", 0.2343, 0.238, 0.8927], ["H", "2i", 0.2454, 0.101, 0.3009], ["H", "2i", 0.301, 0.3048, 0.0426], ["H", "2i", 0.3788, 0.5794, 0.5686], ["H", "2i", 0.3781, 0.4473, 0.3476], ["H", "2i", 0.4205, 0.653, 0.8448], ["H", "2i", 0.4408, 0.4825, 0.8154], ["H", "2i", 0.4683, 0.7576, 0.0561], ["H", "2i", 0.4843, 0.0355, 0.419], ["Mn", "1a", 0, 0, 0], ["C", "2i", 0.0128, 0.7858, 0.5401], ["C", "2i", 0.0647, 0.6635, 0.3707], ["C", "2i", 0.0633, 0.591, 0.2477], ["C", "2i", 0.1765, 0.659, 0.4847], ["C", "2i", 0.1787, 0.5136, 0.2437], ["C", "2i", 0.215, 0.8346, 0.9083], ["C", "2i", 0.2915, 0.8801, 0.0538], ["C", "2i", 0.2912, 0.5097, 0.3575], ["C", "2i", 0.2931, 0.5829, 0.4803], ["C", "2i", 0.2977, 0.0252, 0.2493], ["C", "2i", 0.3669, 0.1629, 0.6815], ["C", "2i", 0.4228, 0.8343, 0.1134], ["C", "2i", 0.4316, 0.9873, 0.3156], ["C", "2i", 0.4935, 0.8871, 0.2475], ["O", "2i", 0.0949, 0.8805, 0.8623], ["O", "2i", 0.1911, 0.2484, 0.9719], ["O", "2i", 0.2777, 0.757, 0.8402], ["O", "2i", 0.3105, 0.1156, 0.562], ["O", "2i", 0.3147, 0.2535, 0.7522], ["O", "2i", 0.5069, 0.6052, 0.8385]], "relaxed_in": "r²SCAN+rVV10", "starting_structure": "a measured one from the Crystallography Open Database"}, "ground_state": {"method": "r²SCAN+rVV10", "program": "dft", "energy_above_hull_meV_per_atom": 161}, "notes_on_the_results": {"notes": ["Its volume ends 7% smaller than in the measured structure from which it began. The calculation leaves out thermal and zero-point expansion.", "The magnetic order is undecided, since the lowest states are too close to rank with confidence. One of them has opposed spins and no net moment, and the values are for another. The spins lie 8.4 Å or more apart and hardly couple, so they would be paramagnetic at all but the lowest temperatures.", "This is the lowest state found from eight collinear starts. With the full k-points, and relaxed only where that promised a gain, the best other state, in which the share of Mn–Mn pairs that are opposed is none at 8.41 Å, none at 8.74 Å and all at 10.59 Å, lies within 0.1 meV per Mn of it.", "Other spin states of Mn were relaxed from the one that is given, of a net 5 μB per Mn, with any net moment held. They kept its symmetry, so another distortion could lower them. The state of 3 μB lies 521 meV per Mn higher. Holding a net 1 μB per Mn in place of 5 costs 1.7 eV with no atom moved, so that wasn't relaxed."]}}